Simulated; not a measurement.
{"formula": "Li2VO2F2", "space_group": "Cm", "property": "electric field gradients and quadrupole couplings", "method": {"name": "r²SCAN+U (U = 1 eV on V)", "program": "dft", "known_error": "In our tests on 74 crystals, none a known magnet or with a U, 83 quadrupole couplings lay typically 10% from the measured ones, but small ones can be far off, and in four salts with nearly degenerate d orbitals Fe's Mössbauer splittings were mostly 1.6 to 3 times too large."}, "notes": ["The gradients are for atoms at rest. Vzz is the tensor's principal value of largest size. A coupling is the size of eQVzz/h, for the isotope's tabulated quadrupole moment Q (Stone, IAEA, INDC(NDS)-0833, 2021). A site's number counts its element's sites in the structure's order.", "The gradients are those of the magnetic state, whose order, uneven filling of the orbitals or slight distortion can give a site a gradient or an asymmetry that the structure's symmetry forbids. Where it makes a site's atoms differ, the largest is given. An NQR line leaves out the hyperfine field of that order, which would split it.", "The remaining notes are on the crystal's structure and ground state.", "In our tests on oxides, the gap in r²SCAN with a U missed measured ones by 0.5 eV on average, and was about as often too wide as too narrow.", "r²SCAN+U can choose the wrong magnetic order, or give one to a crystal that really has none.", "With a U, an order of the d orbitals can distort a crystal far more than it really does."], "caution": "Some of these results are doubtful; see the notes after them.", "structure": {"cell": {"a": 9.983, "b": 5.735, "c": 5.831, "beta": 124.45}, "sites": [["Li", "2a", 0, 0, 0], ["Li", "2a", 0.3594, 0, 0.5981], ["Li", "4b", 0.1178, 0.2387, 0.5962], ["V", "2a", 0.3685, 0, 0.1143], ["V", "2a", 0.7399, 0, 0.2216], ["O", "2a", 0.6157, 0, 0.3401], ["O", "2a", 0.6261, 0, 0.8791], ["O", "4b", 0.364, 0.2477, 0.3365], ["F", "2a", 0.1267, 0, 0.8531], ["F", "2a", 0.1286, 0, 0.3827], ["F", "4b", 0.3636, 0.2296, 0.859]], "relaxed_in": "r²SCAN+U (U = 1 eV on V)", "starting_structure": "a calculated one from the Materials Project"}, "values": {"sites": {"Li1": {"Vzz_1e21_V_per_m2": -0.096, "asymmetry": 0.15, "isotope": "7Li", "quadrupole_coupling_size_MHz": 0.093, "highest_NQR_line_MHz": 0.047}, "Li2": {"Vzz_1e21_V_per_m2": 0.089, "asymmetry": 0.83, "isotope": "7Li", "quadrupole_coupling_size_MHz": 0.086, "highest_NQR_line_MHz": 0.048}, "Li3": {"Vzz_1e21_V_per_m2": 0.091, "asymmetry": 0.74, "isotope": "7Li", "quadrupole_coupling_size_MHz": 0.088, "highest_NQR_line_MHz": 0.048}, "V1": {"Vzz_1e21_V_per_m2": -8.32, "asymmetry": 0.27, "Vzz_axis": "towards a neighbouring F", "isotope": "51V", "quadrupole_coupling_size_MHz": 10.5, "highest_NQR_line_MHz": 2.22}, "V2": {"Vzz_1e21_V_per_m2": -0.74, "asymmetry": 0.6, "Vzz_axis": "towards a neighbouring O", "isotope": "51V", "quadrupole_coupling_size_MHz": 0.935, "highest_NQR_line_MHz": 0.193}, "O1": {"Vzz_1e21_V_per_m2": 3.29, "asymmetry": 0.03, "isotope": "17O", "quadrupole_coupling_size_MHz": 2.04, "highest_NQR_line_MHz": 0.612}, "O2": {"Vzz_1e21_V_per_m2": 1.43, "asymmetry": 0.61, "isotope": "17O", "quadrupole_coupling_size_MHz": 0.883, "highest_NQR_line_MHz": 0.249}, "O3": {"Vzz_1e21_V_per_m2": 3.7, "asymmetry": 0.24, "isotope": "17O", "quadrupole_coupling_size_MHz": 2.29, "highest_NQR_line_MHz": 0.679}, "F1": {"Vzz_1e21_V_per_m2": 5.09, "asymmetry": 0.45}, "F2": {"Vzz_1e21_V_per_m2": 1.74, "asymmetry": 0.11}, "F3": {"Vzz_1e21_V_per_m2": 4.88, "asymmetry": 0.43}}}, "ground_state": {"method": "r²SCAN+U", "program": "dft", "energy_above_hull_meV_per_atom": 31, "magnetic_order": "ferromagnetic", "kind_of_order_is_decided_in_this_method": false}, "notes_on_the_results": {"notes": ["By Löwdin's projections, V1's d orbitals hold 3.19 electrons, and dxy + dx²−y² − (dxz + dyz)/2 − dz² is −0.68, with z along the axis of Vzz; V2's d orbitals hold 3.22 electrons, and dxy + dx²−y² − (dxz + dyz)/2 − dz² is 0.00, with z along the axis of Vzz. These counts move charge from anions to cations, so they compare only between sites with like neighbours, and to about 0.03 electron. A positive imbalance makes Vzz more positive, but uneven p orbitals, which aren't counted, often outweigh it.", "Where the asymmetry is near 1, Vzz's sign and axis say little.", "The remaining notes are on the crystal's structure and ground state.", "The crystal's structure is within 0.1 Å of space group R3m.", "The crystal's relaxation began in space group R3m with 14 atoms in the primitive cell, and didn't keep that symmetry.", "Learned potentials relaxed some other structures of this formula and put them higher, and DFT didn't calculate them, so one may still be lower.", "The magnetic order is undecided, since the lowest states are too close to rank with confidence.", "The gap depends on the order: in r²SCAN+U and on the same k-points, another state, with opposed spins and no net moment, has a gap that is 0.09 eV wider.", "The electrons with a U may settle in several states, and this is the lowest that a search found in this cell."]}, "run_times": {"this_property": ["r²SCAN+U single point with electric field gradients (14 atoms, 320 k-points, spin-polarised): 52 s on 16 vCPUs (Intel Xeon).", "r²SCAN+U single point (14 atoms, 320 k-points, spin-polarised): 31 s on 16 vCPUs (Intel Xeon).", "Together these used 22 vCPU-minutes."]}}